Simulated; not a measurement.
{"material": "Pd₂Si on Cd₂SeTe(110)", "family": "semiconductors under one contact", "design": {"semiconductor": "Cd2SeTe", "face": "(110)", "contact": "Pd2Si"}, "name": "Pd₂Si on Cd₂SeTe(110)", "semiconductor": "Cd2SeTe", "semiconductor_face": "(110)", "contact": "Pd2Si", "contact_structure": "Fe₂P type", "contact_space_group": "P-62m", "spin": "none, so any magnetic order is left out", "terminating_element": null, "segregated_element": null, "method": "Periodic cells of alternating semiconductor and contact, each with two interfaces and its own orientation of the contact, which takes the strain. The learned potential PET-MAD chose each cell's endings and arrangement. Our DFT code then relaxed all but the semiconductor's middle in r²SCAN (PAW, 480 eV). A barrier joins r²SCAN's Fermi level to the bulk's HSE06 band edges through the electrostatic potential in that middle, with spin–orbit coupling in the valence edge. It and the interface energy are means of the cell's two interfaces. The interface energy is against the bulk semiconductor and the strained contact, whose strain energy is the learned potential's, at the chemical potentials given, which are in the middle of any range that is left free, and against the pure element for any added atoms. That with no reservoir has each cell at the potentials that favour it least, of those that the two crystals allow with the difference between the two mixed elements held as given. A relaxation has settled once its forces are under 0.12 eV/Å and the next step promises under 0.03 eV, or once they are under 0.35 eV/Å and two steps have gained under 0.03 eV.", "check_against_measurements": {"summary": "The calculated electron barriers were compared with 84 published values, for cleanly laid metals and a few silicides on 16 semiconductors, and their difference between two semiconductors under one contact was 0.42 eV off (root mean square), or 0.38 eV without two partly finished cases. Diamond, SiC, GaN and ZnO were then set aside, as their barriers had been 0.6 to 1.2 eV off in separate checks of changing the contact, and on the other eleven it was 0.30 eV off, against 0.58 eV for predicting none, with barriers that were 0.16 eV too low on average, and nearly 0.4 eV on ZnS, ZnTe and CdTe. The difference between two contacts on one III–V crystal was worse than predicting none, and so was that between two nitrides or other such compounds on Si or Ge. On Ge, counting a later comparison, six of the seven contacts that were calculated under 0.35 eV measure 0.49 to 0.60. The ordered alloys, InAs, GaSb, AlSb, AlP, BP, BAs, BeTe, CdSe, the polar faces of CdS, compound contacts on any of these but Si and Ge, hole barriers, interface energies and the effect of changing the face are unchecked.", "properties": {"electron barrier": {"bar": "missed, with an error in a change of 0.42 eV, against a bar of 0.40 and 1.50 for predicting no change, once two partly finished cases are counted", "least_change_taken_as_resolved": "0.45 eV"}}, "failed": {"a barrier's change between two contacts on one III–V crystal": "an error in a change of 0.22 eV, against a bar of 0.40 and 0.17 for predicting no change", "a barrier's change between two nitrides or other such compounds on Si or Ge": "an error in a change of 0.36 eV, against a bar of 0.40 and 0.26 for predicting no change"}}, "notes": ["every interface is clean and at 0 K; the search lets the outer 3 to 4 Å of each crystal mix, which for a reactive metal can take up most or all of the contact, as that may be only 11 Å thick", "the search is short and can miss the lowest arrangement, and the barriers have no image lowering or band bending", "the k-mesh is shifted to leave out the zone's centre, so states at a band's very edge aren't sampled; a negative barrier means that the Fermi level lies in the band, and its size is rough", "VASP supplied the band edges' small steps from the k-mesh to the true extrema, and the spin–orbit shift", "the two mixed elements' chemical potentials differ as the energies of formation of CdSe and CdTe do, or as nearly as the contact allows", "Cd₂SeTe is an ordered crystal, which stands for the alloy with equal parts", "a parent compound's calculated gap is 0.2 to 0.4 eV too narrow, so this crystal's is probably narrower than the real alloy's"], "caution": "Some of these results are doubtful; see the notes after them.", "electron_barrier_eV": 0.06, "hole_barrier_eV": 1.04, "hse06_band_gap_eV": 1.1, "interface_energy_J_per_m2": 0.85, "interface_energy_with_no_reservoir_J_per_m2": 1.22, "values_are": "means over the cells", "cells_without_a_result": 0, "barrier_standard_error_eV": 0.07, "barrier_standard_error_is": "from the 0.14 eV by which such a contact's cells usually scatter", "chemical_potentials_against_the_elements_eV": {"Cd": -0.55, "Se": -0.95, "Te": -0.55, "Pd": -0.52, "Si": -1.04}, "cells": [{"contact_face": "(10-10)", "contact_strains_percent": [2.9, -2.3], "area_angstrom2": 113.9, "formula": "Cd52Pd80Se24Si35Te28", "electron_barrier_eV": 0.14, "hole_barrier_eV": 0.96, "interface_energy_J_per_m2": 0.77, "k_mesh": [4, 2, 1], "largest_force_eV_per_angstrom": 0.056, "relaxation_settled": true, "thickest_mixed_layer_angstrom": 0.0, "contact_atoms": 115, "contact_atoms_over_3.6_angstrom_from_the_semiconductors": 77, "structure_from_the_learned_potential": {"lattice_angstrom": [[0.0, 6.324, 0.0], [-18.003, 0.0, 0.0], [5.42, -0.004, 43.348]], "species": ["Pd", "Pd", "Pd", "Pd", "Pd", "Pd", "Pd", "Pd", "Pd", "Pd", "Si", "Si", "Si", "Pd", "Pd", "Si", "Si", "Pd", "Pd", "Pd", "Pd", "Pd", "Pd", "Pd", "Pd", "Te", "Te", "Cd", "Te", "Te", "Cd", "Cd", "Cd", "Cd", "Cd", "Cd", "Se", "Cd", "Se", "Se", "Se", "Te", "Te", "Te", "Te", "Cd", "Cd", "Cd", "Cd", "Se", "Cd", "Se", "Cd", "Se", "Cd", "Se", "Cd", "Cd", "Te", "Cd", "Te", "Cd", "Te", "Cd", "Te", "Se", "Cd", "Se", "Cd", "Se", "Cd", "Se", "Cd", "Cd", "Te", "Cd", "Te", "Cd", "Te", "Cd", "Te", "Se", "Cd", "Se", "Cd", "Se", "Cd", "Se", "Cd", "Cd", "Te", "Cd", "Te", "Cd", "Te", "Cd", "Te", "Se", "Cd", "Se", "Cd", "Se", "Cd", "Se", "Cd", "Cd", "Cd", "Cd", "Cd", "Te", "Te", "Te", "Te", "Se", "Se", "Se", "Se", "Cd", "Cd", "Cd", "Cd", "Cd", "Cd", "Te", "Cd", "Cd", "Te", "Te", "Te", "Pd", "Pd", "Pd", "Pd", "Pd", "Pd", "Pd", "Pd", "Si", "Si", "Pd", "Pd", "Si", "Si", "Si", "Pd", "Pd", "Pd", "Pd", "Pd", "Pd", "Pd", "Pd", "Pd", "Pd", "Si", "Si", "Si", "Si", "Si", "Pd", "Pd", "Pd", "Pd", "Pd", "Pd", "Pd", "Pd", "Pd", "Pd", "Si", "Si", "Si", "Si", "Si", "Pd", "Pd", "Pd", "Pd", "Pd", "Pd", "Pd", "Pd", "Pd", "Pd", "Si", "Si", "Si", "Si", "Si", "Pd", "Pd", "Pd", "Pd", "Pd", "Pd", "Pd", "Pd", "Pd", "Pd", "Si", "Si", "Si", "Si", "Si", "Pd", "Pd", "Pd", "Pd", "Pd", "Pd", "Pd", "Pd", "Pd", "Pd", "Si", "Si", "Si", "Si", "Si"], "cartesian_positions_angstrom": [[-13.089, 3.759, -17.625], [-9.46, 3.757, -17.622], [-16.691, 3.787, -17.565], [-5.905, 3.783, -17.582], [-2.257, 3.799, -17.565], [-4.088, 2.009, -16.423], [-0.472, 2.013, -16.35], [-14.872, 1.998, -16.369], [-11.277, 1.983, -16.4], [-7.696, 1.996, -16.338], [-4.093, 4.497, -16.079], [-14.856, 4.521, -16.052], [-11.282, 4.533, -16.09], [-9.489, 6.138, -16.04], [-13.076, 6.14, -16.041], [-7.703, 4.522, -16.029], [-0.469, 4.509, -16.019], [-16.669, 6.162, -15.946], [-5.882, 6.159, -15.955], [-2.291, 6.185, -15.891], [-13.052, 3.609, -14.747], [-9.524, 3.62, -14.737], [-16.617, 3.661, -14.653], [-5.91, 3.647, -14.673], [-2.309, 3.684, -14.67], [-6.801, 1.332, -13.713], [-15.672, 1.359, -13.721], [-4.397, 5.786, -13.544], [-2.254, 1.362, -13.472], [-11.267, 1.777, -13.527], [-18.07, 5.851, -13.513], [-9.212, 6.01, -13.332], [-13.284, 5.984, -13.328], [-6.712, 3.296, -11.532], [-2.256, 3.298, -11.279], [-15.79, 3.299, -11.522], [-4.501, 4.722, -11.132], [-11.255, 3.306, -11.09], [-0.004, 4.718, -11.134], [-8.979, 4.7, -11.084], [-13.527, 4.705, -11.069], [-6.735, 1.649, -9.158], [-2.248, 1.584, -9.032], [-15.766, 1.647, -9.153], [-11.245, 1.515, -8.953], [0.026, 6.261, -8.908], [-4.522, 6.267, -8.908], [-8.918, 6.251, -8.874], [-13.573, -0.063, -8.862], [-13.527, 4.705, -6.712], [-15.775, 3.21, -6.795], [-8.983, 4.707, -6.714], [-11.254, 3.268, -6.742], [-4.512, 4.727, -6.734], [-6.737, 3.208, -6.797], [0.002, 4.726, -6.733], [-2.256, 3.256, -6.761], [-13.502, 6.213, -4.5], [-15.753, 1.58, -4.5], [-9.002, 6.213, -4.5], [-11.252, 1.58, -4.5], [-4.501, 6.213, -4.5], [-6.751, 1.58, -4.5], [0.0, 6.213, -4.5], [-2.25, 1.58, -4.5], [-13.502, 4.744, -2.25], [-15.753, 3.273, -2.25], [-9.002, 4.744, -2.25], [-11.252, 3.273, -2.25], [-4.501, 4.744, -2.25], [-6.751, 3.273, -2.25], [0.0, 4.744, -2.25], [-2.25, 3.273, -2.25], [-13.502, 6.213, 0.0], [-15.753, 1.58, 0.0], [-9.002, 6.213, 0.0], [-11.252, 1.58, 0.0], [-4.501, 6.213, 0.0], [-6.751, 1.58, 0.0], [0.0, 6.213, 0.0], [-2.25, 1.58, 0.0], [-13.502, 4.744, 2.25], [-15.753, 3.273, 2.25], [-9.002, 4.744, 2.25], [-11.252, 3.273, 2.25], [-4.501, 4.744, 2.25], [-6.751, 3.273, 2.25], [0.0, 4.744, 2.25], [-2.25, 3.273, 2.25], [-13.502, 6.213, 4.5], [-15.753, 1.58, 4.5], [-9.002, 6.213, 4.5], [-11.252, 1.58, 4.5], [-4.501, 6.213, 4.5], [-6.751, 1.58, 4.5], [0.0, 6.213, 4.5], [-2.25, 1.58, 4.5], [-13.516, 4.723, 6.73], [-15.742, 3.207, 6.798], [-8.998, 4.722, 6.729], [-11.257, 3.258, 6.76], [-4.525, 4.704, 6.712], [-6.77, 3.207, 6.798], [0.014, 4.702, 6.711], [-2.256, 3.258, 6.753], [-4.571, 6.252, 8.868], [-17.936, 6.253, 8.863], [-13.528, 6.258, 8.906], [-8.979, 6.253, 8.907], [-2.254, 1.52, 8.975], [-11.253, 1.573, 9.021], [-6.768, 1.638, 9.153], [-15.742, 1.639, 9.153], [-4.535, 4.689, 11.073], [-17.986, 4.696, 11.072], [-13.503, 4.711, 11.127], [-9.012, 4.717, 11.136], [-2.256, 3.301, 11.13], [-11.255, 3.288, 11.261], [-6.802, 3.289, 11.517], [-15.722, 3.296, 11.514], [-4.329, 5.992, 13.322], [-0.196, 5.998, 13.321], [-11.27, 1.365, 13.452], [-13.424, 5.82, 13.517], [-9.117, 5.816, 13.531], [-2.267, 1.742, 13.544], [-6.72, 1.343, 13.704], [-15.81, 1.347, 13.697], [-7.626, 3.653, 14.663], [-14.898, 3.658, 14.653], [-11.256, 3.68, 14.673], [-0.514, 3.624, 14.727], [-4.01, 3.621, 14.734], [-11.26, 6.19, 15.881], [-14.869, 6.166, 15.939], [-7.656, 6.164, 15.946], [-16.688, 4.525, 16.016], [-5.836, 4.523, 16.027], [-4.055, 6.142, 16.034], [-0.469, 6.144, 16.031], [-2.26, 4.536, 16.096], [-9.45, 4.505, 16.054], [-13.073, 4.509, 16.042], [-16.679, 2.004, 16.328], [-5.847, 2.002, 16.337], [-2.259, 1.988, 16.404], [-9.453, 2.014, 16.396], [-13.073, 2.016, 16.386], [-7.646, 3.788, 17.572], [-14.878, 3.789, 17.563], [-11.267, 3.803, 17.562], [-0.435, 3.762, 17.614], [-4.081, 3.761, 17.619], [-14.866, 1.374, 17.901], [-0.44, 1.362, 17.928], [-4.075, 1.361, 17.928], [-7.658, 1.372, 17.907], [-11.266, 1.37, 17.876], [-16.64, 5.874, 18.255], [-2.256, 5.836, 18.298], [-5.881, 5.872, 18.265], [-9.469, 5.886, 18.215], [-13.065, 5.89, 18.21], [-16.637, 2.68, 19.476], [-2.252, 2.68, 19.488], [-5.886, 2.68, 19.485], [-9.471, 2.737, 19.477], [-13.065, 2.738, 19.476], [-14.867, 4.587, 19.806], [-0.431, 4.584, 19.827], [-4.063, 4.583, 19.829], [-7.662, 4.585, 19.813], [-11.265, 4.596, 19.805], [-14.845, 0.605, 20.19], [-0.435, 0.597, 20.203], [-4.069, 0.597, 20.2], [-7.691, 0.602, 20.188], [-11.272, 0.617, 20.163], [-16.64, 5.265, 21.692], [-2.248, 5.254, 21.662], [-5.875, 5.253, 21.665], [-9.485, 5.264, 21.658], [-13.062, 5.266, 21.656], [-16.638, 1.431, 21.687], [-2.246, 1.423, 21.666], [-5.874, 1.422, 21.67], [-9.486, 1.43, 21.667], [-13.062, 1.438, 21.666], [-14.854, 3.096, 21.674], [-0.439, 3.088, 21.67], [-4.061, 3.081, 21.667], [-7.685, 3.086, 21.675], [-11.269, 3.096, 21.671], [-14.846, 0.614, 23.179], [-0.436, 0.605, 23.154], [-4.052, 0.594, 23.137], [-7.681, 0.597, 23.14], [-11.288, 0.6, 23.152], [-14.837, 4.594, 23.54], [-0.454, 4.585, 23.529], [-4.05, 4.579, 23.512], [-7.675, 4.582, 23.514], [-11.262, 4.582, 23.538], [-16.647, 2.741, 23.867], [-2.242, 2.684, 23.851], [-5.86, 2.681, 23.847], [-9.492, 2.674, 23.878], [-13.058, 2.728, 23.865], [-16.657, 5.869, 25.113], [-2.245, 5.868, 25.075], [-5.86, 5.834, 25.043], [-9.486, 5.855, 25.074], [-13.062, 5.896, 25.142], [-14.844, 1.365, 25.468], [-0.471, 1.363, 25.435], [-4.045, 1.356, 25.414], [-7.665, 1.355, 25.413], [-11.279, 1.369, 25.442]]}, "structure_relaxed_in_r2scan": {"lattice_angstrom": [[0.0, 6.324, 0.0], [-18.003, 0.0, 0.0], [5.418, -0.061, 43.348]], "species": ["Pd", "Pd", "Pd", "Pd", "Pd", "Pd", "Pd", "Pd", "Pd", "Pd", "Si", "Si", "Si", "Pd", "Pd", "Si", "Si", "Pd", "Pd", "Pd", "Pd", "Pd", "Pd", "Pd", "Pd", "Te", "Te", "Cd", "Te", "Te", "Cd", "Cd", "Cd", "Cd", "Cd", "Cd", "Se", "Cd", "Se", "Se", "Se", "Te", "Te", "Te", "Te", "Cd", "Cd", "Cd", "Cd", "Se", "Cd", "Se", "Cd", "Se", "Cd", "Se", "Cd", "Cd", "Te", "Cd", "Te", "Cd", "Te", "Cd", "Te", "Se", "Cd", "Se", "Cd", "Se", "Cd", "Se", "Cd", "Cd", "Te", "Cd", "Te", "Cd", "Te", "Cd", "Te", "Se", "Cd", "Se", "Cd", "Se", "Cd", "Se", "Cd", "Cd", "Te", "Cd", "Te", "Cd", "Te", "Cd", "Te", "Se", "Cd", "Se", "Cd", "Se", "Cd", "Se", "Cd", "Cd", "Cd", "Cd", "Cd", "Te", "Te", "Te", "Te", "Se", "Se", "Se", "Se", "Cd", "Cd", "Cd", "Cd", "Cd", "Cd", "Te", "Cd", "Cd", "Te", "Te", "Te", "Pd", "Pd", "Pd", "Pd", "Pd", "Pd", "Pd", "Pd", "Si", "Si", "Pd", "Pd", "Si", "Si", "Si", "Pd", "Pd", "Pd", "Pd", "Pd", "Pd", "Pd", "Pd", "Pd", "Pd", "Si", "Si", "Si", "Si", "Si", "Pd", "Pd", "Pd", "Pd", "Pd", "Pd", "Pd", "Pd", "Pd", "Pd", "Si", "Si", "Si", "Si", "Si", "Pd", "Pd", "Pd", "Pd", "Pd", "Pd", "Pd", "Pd", "Pd", "Pd", "Si", "Si", "Si", "Si", "Si", "Pd", "Pd", "Pd", "Pd", "Pd", "Pd", "Pd", "Pd", "Pd", "Pd", "Si", "Si", "Si", "Si", "Si", "Pd", "Pd", "Pd", "Pd", "Pd", "Pd", "Pd", "Pd", "Pd", "Pd", "Si", "Si", "Si", "Si", "Si"], "cartesian_positions_angstrom": [[-13.084, 3.764, -17.627], [-9.471, 3.762, -17.628], [-16.691, 3.799, -17.557], [-5.877, 3.795, -17.57], [-2.265, 3.822, -17.573], [-4.073, 2.007, -16.375], [-0.477, 2.009, -16.345], [-14.858, 1.988, -16.362], [-11.28, 1.975, -16.351], [-7.701, 1.988, -16.348], [-4.084, 4.499, -16.083], [-14.843, 4.523, -16.072], [-11.281, 4.518, -16.091], [-9.492, 6.142, -16.009], [-13.068, 6.141, -16.01], [-7.714, 4.523, -16.067], [-0.468, 4.507, -16.053], [-16.677, 6.165, -15.894], [-5.872, 6.162, -15.904], [-2.282, 6.178, -15.852], [-13.067, 3.592, -14.736], [-9.499, 3.6, -14.734], [-16.586, 3.635, -14.63], [-5.955, 3.633, -14.64], [-2.282, 3.686, -14.636], [-6.854, 1.305, -13.746], [-15.648, 1.316, -13.75], [-4.378, 5.741, -13.562], [-2.245, 1.356, -13.452], [-11.266, 1.775, -13.486], [-18.112, 5.757, -13.528], [-9.252, 5.945, -13.301], [-13.258, 5.932, -13.299], [-6.693, 3.334, -11.633], [-2.259, 3.326, -11.328], [-15.811, 3.328, -11.62], [-4.491, 4.746, -11.106], [-11.253, 3.277, -11.073], [-0.015, 4.731, -11.09], [-8.974, 4.671, -11.02], [-13.532, 4.669, -11.012], [-6.737, 1.672, -9.187], [-2.251, 1.605, -9.047], [-15.766, 1.666, -9.18], [-11.249, 1.49, -8.918], [0.026, 6.285, -8.895], [-4.529, 6.286, -8.899], [-8.903, 6.252, -8.861], [-13.594, -0.07, -8.855], [-13.529, 4.703, -6.694], [-15.774, 3.213, -6.817], [-8.975, 4.705, -6.696], [-11.252, 3.283, -6.752], [-4.51, 4.735, -6.727], [-6.733, 3.212, -6.819], [0.005, 4.732, -6.724], [-2.254, 3.269, -6.778], [-13.502, 6.213, -4.5], [-15.753, 1.58, -4.5], [-9.002, 6.213, -4.5], [-11.252, 1.58, -4.5], [-4.501, 6.213, -4.5], [-6.751, 1.58, -4.5], [0.0, 6.213, -4.5], [-2.25, 1.58, -4.5], [-13.502, 4.744, -2.25], [-15.753, 3.273, -2.25], [-9.002, 4.744, -2.25], [-11.252, 3.273, -2.25], [-4.501, 4.744, -2.25], [-6.751, 3.273, -2.25], [0.0, 4.744, -2.25], [-2.25, 3.273, -2.25], [-13.502, 6.213, 0.0], [-15.753, 1.58, 0.0], [-9.002, 6.213, 0.0], [-11.252, 1.58, 0.0], [-4.501, 6.213, 0.0], [-6.751, 1.58, 0.0], [0.0, 6.213, 0.0], [-2.25, 1.58, 0.0], [-13.502, 4.744, 2.25], [-15.753, 3.273, 2.25], [-9.002, 4.744, 2.25], [-11.252, 3.273, 2.25], [-4.501, 4.744, 2.25], [-6.751, 3.273, 2.25], [0.0, 4.744, 2.25], [-2.25, 3.273, 2.25], [-13.502, 6.213, 4.5], [-15.753, 1.58, 4.5], [-9.002, 6.213, 4.5], [-11.252, 1.58, 4.5], [-4.501, 6.213, 4.5], [-6.751, 1.58, 4.5], [0.0, 6.213, 4.5], [-2.25, 1.58, 4.5], [-13.513, 4.729, 6.722], [-15.738, 3.211, 6.817], [-8.996, 4.729, 6.723], [-11.255, 3.267, 6.776], [-4.529, 4.701, 6.694], [-6.772, 3.211, 6.817], [0.022, 4.7, 6.693], [-2.254, 3.277, 6.756], [-4.594, 6.246, 8.859], [-17.917, 6.247, 8.855], [-13.533, 6.279, 8.893], [-8.978, 6.275, 8.896], [-2.255, 1.488, 8.926], [-11.254, 1.596, 9.04], [-6.768, 1.658, 9.177], [-15.744, 1.658, 9.177], [-4.538, 4.658, 11.016], [-17.981, 4.66, 11.012], [-13.494, 4.727, 11.09], [-9.021, 4.73, 11.099], [-2.256, 3.269, 11.089], [-11.257, 3.314, 11.318], [-6.82, 3.315, 11.613], [-15.7, 3.32, 11.612], [-4.283, 5.925, 13.302], [-0.244, 5.927, 13.296], [-11.268, 1.346, 13.443], [-13.394, 5.735, 13.539], [-9.137, 5.736, 13.549], [-2.264, 1.751, 13.492], [-6.673, 1.298, 13.738], [-15.857, 1.299, 13.734], [-7.583, 3.619, 14.636], [-14.94, 3.619, 14.627], [-11.26, 3.67, 14.634], [-0.486, 3.581, 14.728], [-4.036, 3.58, 14.735], [-11.263, 6.162, 15.846], [-14.862, 6.145, 15.891], [-7.661, 6.145, 15.899], [-16.697, 4.503, 16.055], [-5.825, 4.502, 16.066], [-4.049, 6.121, 16.009], [-0.471, 6.122, 16.003], [-2.259, 4.5, 16.095], [-9.455, 4.484, 16.071], [-13.07, 4.485, 16.064], [-16.684, 1.969, 16.34], [-5.838, 1.97, 16.347], [-2.258, 1.954, 16.354], [-9.464, 1.988, 16.362], [-13.061, 1.988, 16.356], [-7.667, 3.771, 17.566], [-14.859, 3.772, 17.556], [-11.265, 3.797, 17.572], [-0.446, 3.738, 17.62], [-4.069, 3.736, 17.627], [-14.851, 1.358, 17.9], [-0.462, 1.338, 17.928], [-4.055, 1.338, 17.93], [-7.673, 1.357, 17.902], [-11.264, 1.37, 17.875], [-16.629, 5.876, 18.217], [-2.254, 5.851, 18.255], [-5.891, 5.878, 18.222], [-9.467, 5.926, 18.156], [-13.067, 5.925, 18.156], [-16.631, 2.731, 19.495], [-2.248, 2.722, 19.527], [-5.89, 2.733, 19.507], [-9.474, 2.793, 19.503], [-13.065, 2.79, 19.496], [-14.872, 4.608, 19.804], [-0.456, 4.606, 19.825], [-4.042, 4.605, 19.829], [-7.664, 4.606, 19.809], [-11.268, 4.621, 19.809], [-14.844, 0.621, 20.191], [-0.429, 0.612, 20.205], [-4.066, 0.615, 20.203], [-7.693, 0.62, 20.188], [-11.273, 0.633, 20.162], [-16.635, 5.297, 21.698], [-2.245, 5.291, 21.674], [-5.875, 5.291, 21.654], [-9.489, 5.296, 21.652], [-13.063, 5.297, 21.653], [-16.637, 1.457, 21.686], [-2.243, 1.448, 21.676], [-5.877, 1.448, 21.662], [-9.487, 1.456, 21.666], [-13.062, 1.464, 21.666], [-14.852, 3.116, 21.673], [-0.432, 3.111, 21.67], [-4.059, 3.104, 21.668], [-7.689, 3.11, 21.675], [-11.272, 3.116, 21.671], [-14.842, 0.622, 23.18], [-0.433, 0.614, 23.157], [-4.053, 0.604, 23.138], [-7.684, 0.604, 23.138], [-11.29, 0.609, 23.151], [-14.851, 4.61, 23.542], [-0.457, 4.597, 23.54], [-4.076, 4.594, 23.52], [-7.66, 4.597, 23.523], [-11.256, 4.596, 23.545], [-16.648, 2.784, 23.84], [-2.236, 2.732, 23.827], [-5.866, 2.719, 23.804], [-9.496, 2.717, 23.85], [-13.058, 2.782, 23.84], [-16.656, 5.888, 25.178], [-2.233, 5.848, 25.12], [-5.862, 5.824, 25.088], [-9.496, 5.84, 25.116], [-13.058, 5.894, 25.19], [-14.852, 1.338, 25.472], [-0.452, 1.323, 25.445], [-4.067, 1.308, 25.418], [-7.65, 1.306, 25.418], [-11.284, 1.328, 25.444]]}}, {"contact_face": "(10-11)", "contact_strains_percent": [2.2, -2.3], "area_angstrom2": 85.4, "formula": "Cd39Pd56Se18Si24Te21", "electron_barrier_eV": 0.0, "hole_barrier_eV": 1.09, "interface_energy_J_per_m2": 0.91, "rough_electron_barriers_at_the_semiconductors_upper_and_lower_faces_from_the_field_in_its_middle_eV": [0.06, -0.05], "k_mesh": [4, 2, 1], "largest_force_eV_per_angstrom": 0.048, "relaxation_settled": true, "thickest_mixed_layer_angstrom": 0.0, "contact_atoms": 80, "contact_atoms_over_3.6_angstrom_from_the_semiconductors": 55, "structure_from_the_learned_potential": {"lattice_angstrom": [[0.0, 6.324, 0.0], [-13.502, 0.0, 0.0], [0.468, -0.098, 42.776]], "species": ["Pd", "Pd", "Si", "Si", "Pd", "Pd", "Si", "Si", "Si", "Si", "Pd", "Pd", "Pd", "Pd", "Pd", "Pd", "Pd", "Pd", "Pd", "Pd", "Cd", "Te", "Cd", "Te", "Cd", "Te", "Cd", "Se", "Cd", "Se", "Se", "Cd", "Te", "Te", "Cd", "Te", "Cd", "Cd", "Se", "Cd", "Se", "Cd", "Se", "Cd", "Cd", "Te", "Cd", "Te", "Cd", "Te", "Se", "Cd", "Se", "Cd", "Se", "Cd", "Cd", "Te", "Cd", "Te", "Cd", "Te", "Se", "Cd", "Se", "Cd", "Se", "Cd", "Cd", "Te", "Cd", "Te", "Cd", "Te", "Se", "Cd", "Se", "Cd", "Se", "Cd", "Cd", "Te", "Cd", "Te", "Cd", "Te", "Se", "Cd", "Cd", "Se", "Se", "Cd", "Cd", "Te", "Te", "Cd", "Te", "Cd", "Pd", "Pd", "Pd", "Pd", "Pd", "Pd", "Pd", "Pd", "Si", "Si", "Si", "Si", "Pd", "Pd", "Si", "Si", "Pd", "Pd", "Pd", "Pd", "Pd", "Pd", "Pd", "Pd", "Pd", "Pd", "Si", "Si", "Si", "Si", "Pd", "Pd", "Si", "Si", "Pd", "Pd", "Pd", "Pd", "Pd", "Pd", "Pd", "Pd", "Pd", "Pd", "Si", "Si", "Si", "Si", "Pd", "Pd", "Si", "Si", "Pd", "Pd", "Pd", "Pd", "Pd", "Pd", "Pd", "Pd"], "cartesian_positions_angstrom": [[-6.194, 1.29, -17.768], [-12.923, 4.431, -17.7], [-13.361, 2.085, -17.56], [-6.57, 5.251, -17.482], [-10.601, 2.755, -17.212], [-4.006, 5.877, -16.963], [-4.001, 2.126, -16.915], [-10.694, 5.297, -17.025], [-8.18, 2.085, -16.613], [-1.377, 5.187, -16.465], [-1.824, 1.183, -16.31], [-8.564, 4.4, -16.31], [-12.65, 0.349, -15.982], [-5.942, 3.465, -15.888], [-9.788, 0.663, -15.553], [-2.955, 3.767, -15.43], [-6.931, 0.101, -15.35], [-0.207, 3.254, -15.261], [-11.203, 4.488, -14.888], [-4.351, 1.385, -14.689], [-4.816, 5.153, -13.979], [-11.479, 2.015, -13.988], [-0.086, 5.614, -13.691], [-6.663, 2.113, -13.64], [-8.778, 5.249, -13.675], [-1.954, 1.845, -13.614], [-11.289, 3.314, -11.358], [-4.508, 4.842, -11.282], [-2.29, 3.405, -11.219], [-13.51, 4.814, -11.178], [-8.969, 4.663, -11.128], [-6.65, 3.307, -11.024], [-11.259, 1.629, -9.093], [-2.247, 1.621, -9.046], [-4.457, 6.233, -8.967], [-6.748, 1.523, -8.928], [-9.053, 6.245, -8.948], [-13.494, 6.279, -8.92], [-9.019, 4.734, -6.746], [-11.26, 3.242, -6.765], [-4.493, 4.735, -6.754], [-6.755, 3.289, -6.718], [-0.001, 4.737, -6.747], [-2.249, 3.255, -6.747], [-9.002, 6.213, -4.5], [-11.252, 1.58, -4.5], [-4.501, 6.213, -4.5], [-6.751, 1.58, -4.5], [0.0, 6.213, -4.5], [-2.25, 1.58, -4.5], [-9.002, 4.744, -2.25], [-11.252, 3.273, -2.25], [-4.501, 4.744, -2.25], [-6.751, 3.273, -2.25], [0.0, 4.744, -2.25], [-2.25, 3.273, -2.25], [-9.002, 6.213, 0.0], [-11.252, 1.58, 0.0], [-4.501, 6.213, 0.0], [-6.751, 1.58, 0.0], [0.0, 6.213, 0.0], [-2.25, 1.58, 0.0], [-9.002, 4.744, 2.25], [-11.252, 3.273, 2.25], [-4.501, 4.744, 2.25], [-6.751, 3.273, 2.25], [0.0, 4.744, 2.25], [-2.25, 3.273, 2.25], [-9.002, 6.213, 4.5], [-11.252, 1.58, 4.5], [-4.501, 6.213, 4.5], [-6.751, 1.58, 4.5], [0.0, 6.213, 4.5], [-2.25, 1.58, 4.5], [-9.007, 4.739, 6.749], [-11.261, 3.278, 6.734], [-4.487, 4.744, 6.76], [-6.744, 3.295, 6.717], [-0.022, 4.734, 6.743], [-2.265, 3.23, 6.782], [-0.015, -0.02, 8.907], [-6.72, 1.546, 8.924], [-8.976, 6.224, 8.982], [-11.227, 1.586, 8.984], [-4.484, 6.168, 9.034], [-2.288, 1.608, 9.112], [-0.015, 4.771, 11.113], [-11.202, 3.409, 11.098], [-6.863, 3.212, 11.132], [-4.586, 4.669, 11.286], [-8.983, 4.849, 11.292], [-2.28, 3.302, 11.363], [-12.888, 5.588, 13.525], [-11.304, 1.811, 13.48], [-7.104, 1.635, 13.468], [-5.095, 5.687, 13.722], [-1.846, 2.173, 14.006], [-8.589, 5.442, 13.981], [-4.665, 2.544, 14.091], [-13.032, 3.262, 15.12], [-10.24, 3.656, 15.224], [-3.329, 0.526, 15.412], [-7.332, 3.339, 15.582], [-0.506, 0.157, 15.789], [-11.391, 1.127, 16.148], [-4.698, 4.437, 16.128], [-11.797, 5.121, 16.309], [-4.949, 2.07, 16.406], [-9.176, 2.002, 16.625], [-2.456, 5.181, 16.756], [-9.178, 5.819, 16.668], [-2.482, 2.761, 16.832], [-6.714, 5.153, 17.175], [-13.367, 2.001, 17.381], [-6.982, 1.175, 17.407], [-0.26, 4.346, 17.568], [-11.134, 3.329, 17.953], [-4.429, 0.173, 17.977], [-8.313, 3.656, 18.227], [-1.58, 0.542, 18.342], [-12.21, 0.153, 18.621], [-5.491, 3.332, 18.594], [-9.577, 1.162, 18.944], [-2.867, 4.384, 19.071], [-9.914, 5.149, 19.265], [-3.185, 2.037, 19.305], [-7.366, 1.994, 19.726], [-0.638, 5.19, 19.828], [-7.349, 5.844, 19.722], [-0.662, 2.701, 19.85], [-11.503, 1.993, 20.245], [-4.79, 5.174, 20.285], [-11.886, 4.342, 20.465], [-5.132, 1.204, 20.469], [-9.267, 3.244, 20.89], [-2.524, 0.132, 21.003], [-6.412, 3.678, 21.249], [-13.141, 0.53, 21.293], [-10.266, 0.138, 21.51], [-3.537, 3.3, 21.614], [-7.647, 1.191, 22.044], [-0.929, 4.358, 22.11], [-8.005, 5.175, 22.223], [-1.263, 1.998, 22.316], [-5.41, 2.022, 22.752], [-12.188, 5.164, 22.755], [-5.405, 5.836, 22.751], [-12.181, 2.7, 22.762], [-9.604, 2.016, 23.193], [-2.851, 5.174, 23.34], [-9.936, 4.382, 23.401], [-3.188, 1.195, 23.544], [-7.308, 3.337, 23.922], [-0.578, 0.115, 23.976], [-4.467, 3.666, 24.284], [-11.214, 0.509, 24.18], [-8.343, 0.128, 24.568], [-1.605, 3.301, 24.635]]}, "structure_relaxed_in_r2scan": {"lattice_angstrom": [[0.0, 6.324, 0.0], [-13.502, 0.0, 0.0], [0.413, -0.097, 42.763]], "species": ["Pd", "Pd", "Si", "Si", "Pd", "Pd", "Si", "Si", "Si", "Si", "Pd", "Pd", "Pd", "Pd", "Pd", "Pd", "Pd", "Pd", "Pd", "Pd", "Cd", "Te", "Cd", "Te", "Cd", "Te", "Cd", "Se", "Cd", "Se", "Se", "Cd", "Te", "Te", "Cd", "Te", "Cd", "Cd", "Se", "Cd", "Se", "Cd", "Se", "Cd", "Cd", "Te", "Cd", "Te", "Cd", "Te", "Se", "Cd", "Se", "Cd", "Se", "Cd", "Cd", "Te", "Cd", "Te", "Cd", "Te", "Se", "Cd", "Se", "Cd", "Se", "Cd", "Cd", "Te", "Cd", "Te", "Cd", "Te", "Se", "Cd", "Se", "Cd", "Se", "Cd", "Cd", "Te", "Cd", "Te", "Cd", "Te", "Se", "Cd", "Cd", "Se", "Se", "Cd", "Cd", "Te", "Te", "Cd", "Te", "Cd", "Pd", "Pd", "Pd", "Pd", "Pd", "Pd", "Pd", "Pd", "Si", "Si", "Si", "Si", "Pd", "Pd", "Si", "Si", "Pd", "Pd", "Pd", "Pd", "Pd", "Pd", "Pd", "Pd", "Pd", "Pd", "Si", "Si", "Si", "Si", "Pd", "Pd", "Si", "Si", "Pd", "Pd", "Pd", "Pd", "Pd", "Pd", "Pd", "Pd", "Pd", "Pd", "Si", "Si", "Si", "Si", "Pd", "Pd", "Si", "Si", "Pd", "Pd", "Pd", "Pd", "Pd", "Pd", "Pd", "Pd"], "cartesian_positions_angstrom": [[-6.19, 1.293, -17.747], [-12.92, 4.442, -17.686], [-13.353, 2.096, -17.572], [-6.55, 5.249, -17.492], [-10.618, 2.742, -17.219], [-4.002, 5.871, -16.998], [-3.986, 2.111, -16.942], [-10.684, 5.304, -17.04], [-8.217, 2.099, -16.687], [-1.384, 5.185, -16.491], [-1.816, 1.181, -16.357], [-8.568, 4.407, -16.317], [-12.622, 0.372, -15.99], [-5.949, 3.463, -15.895], [-9.772, 0.658, -15.559], [-2.954, 3.749, -15.458], [-6.899, 0.065, -15.349], [-0.244, 3.267, -15.238], [-11.191, 4.445, -14.916], [-4.373, 1.363, -14.729], [-4.782, 5.124, -13.984], [-11.501, 2.006, -13.984], [-0.068, 5.614, -13.694], [-6.675, 2.079, -13.637], [-8.788, 5.257, -13.674], [-1.983, 1.862, -13.591], [-11.293, 3.297, -11.381], [-4.496, 4.843, -11.244], [-2.282, 3.39, -11.229], [-13.499, 4.805, -11.158], [-8.97, 4.639, -11.119], [-6.626, 3.294, -11.047], [-11.255, 1.621, -9.084], [-2.246, 1.618, -9.025], [-4.46, 6.228, -8.957], [-6.754, 1.516, -8.927], [-9.053, 6.222, -8.967], [-13.495, 6.269, -8.926], [-9.014, 4.737, -6.733], [-11.254, 3.25, -6.779], [-4.494, 4.732, -6.733], [-6.756, 3.29, -6.739], [0.006, 4.738, -6.733], [-2.245, 3.267, -6.755], [-9.002, 6.213, -4.5], [-11.252, 1.58, -4.5], [-4.501, 6.213, -4.5], [-6.751, 1.58, -4.5], [0.0, 6.213, -4.5], [-2.25, 1.58, -4.5], [-9.002, 4.744, -2.25], [-11.252, 3.273, -2.25], [-4.501, 4.744, -2.25], [-6.751, 3.273, -2.25], [0.0, 4.744, -2.25], [-2.25, 3.273, -2.25], [-9.002, 6.213, 0.0], [-11.252, 1.58, 0.0], [-4.501, 6.213, 0.0], [-6.751, 1.58, 0.0], [0.0, 6.213, 0.0], [-2.25, 1.58, 0.0], [-9.002, 4.744, 2.25], [-11.252, 3.273, 2.25], [-4.501, 4.744, 2.25], [-6.751, 3.273, 2.25], [0.0, 4.744, 2.25], [-2.25, 3.273, 2.25], [-9.002, 6.213, 4.5], [-11.252, 1.58, 4.5], [-4.501, 6.213, 4.5], [-6.751, 1.58, 4.5], [0.0, 6.213, 4.5], [-2.25, 1.58, 4.5], [-9.002, 4.734, 6.727], [-11.262, 3.291, 6.738], [-4.487, 4.746, 6.748], [-6.739, 3.297, 6.73], [-0.025, 4.734, 6.725], [-2.267, 3.235, 6.796], [-0.023, -0.03, 8.907], [-6.729, 1.541, 8.921], [-8.984, 6.204, 8.974], [-11.23, 1.577, 8.957], [-4.49, 6.159, 9.038], [-2.295, 1.606, 9.11], [-0.026, 4.734, 11.06], [-11.204, 3.388, 11.1], [-6.894, 3.23, 11.127], [-4.6, 4.67, 11.269], [-9.001, 4.858, 11.268], [-2.294, 3.29, 11.4], [-12.916, 5.59, 13.482], [-11.319, 1.801, 13.45], [-7.11, 1.659, 13.474], [-5.132, 5.659, 13.752], [-1.808, 2.188, 14.039], [-8.602, 5.471, 14.021], [-4.7, 2.572, 14.148], [-12.962, 3.295, 15.092], [-10.2, 3.633, 15.236], [-3.313, 0.538, 15.404], [-7.306, 3.373, 15.586], [-0.51, 0.133, 15.773], [-11.386, 1.114, 16.151], [-4.689, 4.457, 16.137], [-11.766, 5.102, 16.322], [-4.907, 2.083, 16.471], [-9.152, 1.974, 16.63], [-2.444, 5.192, 16.78], [-9.162, 5.815, 16.722], [-2.5, 2.776, 16.841], [-6.692, 5.146, 17.244], [-13.342, 2.001, 17.364], [-6.948, 1.168, 17.405], [-0.239, 4.335, 17.549], [-11.096, 3.327, 17.956], [-4.365, 0.18, 17.985], [-8.295, 3.621, 18.237], [-1.54, 0.547, 18.324], [-12.218, 0.171, 18.613], [-5.489, 3.355, 18.596], [-9.574, 1.138, 18.954], [-2.848, 4.359, 19.08], [-9.902, 5.122, 19.279], [-3.162, 2.012, 19.322], [-7.357, 1.986, 19.732], [-0.623, 5.186, 19.812], [-7.361, 5.846, 19.723], [-0.657, 2.71, 19.837], [-11.485, 1.996, 20.248], [-4.769, 5.175, 20.294], [-11.891, 4.334, 20.458], [-5.137, 1.192, 20.466], [-9.26, 3.232, 20.884], [-2.5, 0.134, 20.973], [-6.413, 3.679, 21.246], [-13.143, 0.539, 21.27], [-10.3, 0.133, 21.523], [-3.561, 3.292, 21.617], [-7.653, 1.179, 22.042], [-0.933, 4.354, 22.095], [-8.037, 5.166, 22.207], [-1.297, 2.0, 22.279], [-5.432, 2.004, 22.745], [-12.205, 5.159, 22.743], [-5.412, 5.839, 22.762], [-12.206, 2.706, 22.768], [-9.622, 1.992, 23.19], [-2.877, 5.156, 23.309], [-9.96, 4.355, 23.403], [-3.202, 1.176, 23.532], [-7.308, 3.369, 23.911], [-0.572, 0.151, 23.938], [-4.5, 3.641, 24.268], [-11.247, 0.497, 24.169], [-8.398, 0.126, 24.55], [-1.662, 3.32, 24.614]]}}, {"contact_face": "(10-11)", "contact_strains_percent": [2.2, -2.3], "area_angstrom2": 85.4, "formula": "Cd39Pd57Se18Si25Te21", "electron_barrier_eV": -0.05, "hole_barrier_eV": 1.14, "interface_energy_J_per_m2": 0.91, "k_mesh": [4, 2, 1], "largest_force_eV_per_angstrom": 0.071, "relaxation_settled": true, "thickest_mixed_layer_angstrom": 0.0, "contact_atoms": 82, "contact_atoms_over_3.6_angstrom_from_the_semiconductors": 56, "structure_from_the_learned_potential": {"lattice_angstrom": [[0.0, 6.324, 0.0], [-13.502, 0.0, 0.0], [-2.325, -3.056, 43.086]], "species": ["Pd", "Pd", "Pd", "Pd", "Si", "Si", "Pd", "Pd", "Si", "Si", "Si", "Si", "Pd", "Pd", "Pd", "Pd", "Pd", "Pd", "Pd", "Pd", "Pd", "Te", "Cd", "Cd", "Cd", "Te", "Te", "Cd", "Se", "Se", "Se", "Cd", "Cd", "Te", "Te", "Te", "Cd", "Cd", "Cd", "Se", "Cd", "Se", "Cd", "Se", "Cd", "Cd", "Te", "Cd", "Te", "Cd", "Te", "Se", "Cd", "Se", "Cd", "Se", "Cd", "Cd", "Te", "Cd", "Te", "Cd", "Te", "Se", "Cd", "Se", "Cd", "Se", "Cd", "Cd", "Te", "Cd", "Te", "Cd", "Te", "Se", "Cd", "Se", "Cd", "Se", "Cd", "Cd", "Cd", "Te", "Cd", "Te", "Te", "Cd", "Se", "Cd", "Se", "Cd", "Se", "Te", "Te", "Cd", "Te", "Cd", "Cd", "Pd", "Pd", "Si", "Pd", "Pd", "Pd", "Pd", "Pd", "Pd", "Pd", "Pd", "Si", "Si", "Si", "Si", "Pd", "Pd", "Si", "Si", "Pd", "Pd", "Pd", "Pd", "Pd", "Pd", "Pd", "Pd", "Pd", "Pd", "Si", "Si", "Pd", "Pd", "Si", "Si", "Si", "Si", "Pd", "Pd", "Pd", "Pd", "Pd", "Pd", "Pd", "Pd", "Pd", "Pd", "Si", "Si", "Pd", "Pd", "Si", "Si", "Si", "Si", "Pd", "Pd", "Pd", "Pd", "Pd", "Pd"], "cartesian_positions_angstrom": [[-0.485, 3.696, -18.076], [-7.296, 0.747, -18.023], [-3.098, 2.666, -17.708], [-9.895, 5.937, -17.636], [-2.799, 5.03, -17.408], [-9.481, 1.977, -17.312], [-12.11, 1.237, -16.904], [-5.24, 4.38, -16.87], [-5.309, 1.904, -16.811], [-12.048, 5.069, -16.775], [-7.914, 5.135, -16.527], [-1.078, 1.907, -16.5], [-0.74, 5.894, -16.339], [-7.477, 2.872, -16.014], [-3.335, 0.507, -15.861], [-10.152, 3.87, -15.744], [-6.312, 0.136, -15.4], [-13.006, 3.426, -15.381], [-2.303, 3.792, -15.276], [-9.1, 0.715, -15.202], [-4.864, 2.545, -14.574], [-11.252, 1.978, -14.009], [-4.406, 5.174, -13.932], [-8.376, 4.74, -13.782], [-0.62, 5.488, -13.719], [-2.486, 1.775, -13.489], [-7.181, 1.737, -13.439], [-11.255, 3.267, -11.465], [-4.53, 4.856, -11.227], [-0.023, 4.756, -11.252], [-8.996, 4.731, -11.212], [-2.324, 3.365, -11.089], [-6.702, 3.379, -10.988], [-11.267, 1.642, -9.134], [-2.217, 1.578, -8.963], [-6.75, 1.553, -8.923], [-13.459, 6.226, -8.993], [-9.049, 6.275, -8.978], [-4.469, 6.256, -8.923], [-9.03, 4.753, -6.768], [-11.254, 3.225, -6.78], [-4.496, 4.726, -6.737], [-6.776, 3.303, -6.705], [0.02, 4.747, -6.761], [-2.226, 3.282, -6.72], [-9.002, 6.213, -4.5], [-11.252, 1.58, -4.5], [-4.501, 6.213, -4.5], [-6.751, 1.58, -4.5], [0.0, 6.213, -4.5], [-2.25, 1.58, -4.5], [-9.002, 4.744, -2.25], [-11.252, 3.273, -2.25], [-4.501, 4.744, -2.25], [-6.751, 3.273, -2.25], [0.0, 4.744, -2.25], [-2.25, 3.273, -2.25], [-9.002, 6.213, 0.0], [-11.252, 1.58, 0.0], [-4.501, 6.213, 0.0], [-6.751, 1.58, 0.0], [0.0, 6.213, 0.0], [-2.25, 1.58, 0.0], [-9.002, 4.744, 2.25], [-11.252, 3.273, 2.25], [-4.501, 4.744, 2.25], [-6.751, 3.273, 2.25], [0.0, 4.744, 2.25], [-2.25, 3.273, 2.25], [-9.002, 6.213, 4.5], [-11.252, 1.58, 4.5], [-4.501, 6.213, 4.5], [-6.751, 1.58, 4.5], [0.0, 6.213, 4.5], [-2.25, 1.58, 4.5], [-8.994, 4.743, 6.764], [-11.245, 3.282, 6.725], [-4.522, 4.74, 6.755], [-6.76, 3.24, 6.764], [-0.0, 4.74, 6.745], [-2.26, 3.286, 6.724], [-4.513, 6.265, 8.954], [-13.485, 6.252, 8.956], [-2.249, 1.572, 8.964], [-9.003, 6.217, 8.997], [-11.232, 1.588, 8.975], [-6.774, 1.598, 9.07], [-11.162, 3.374, 11.097], [-4.53, 4.64, 11.145], [-2.218, 3.301, 11.16], [-13.446, 4.763, 11.187], [-6.9, 3.352, 11.253], [-9.019, 4.922, 11.365], [-1.324, 1.74, 13.364], [-11.076, 1.901, 13.578], [-4.413, 5.155, 13.685], [-6.73, 1.864, 13.76], [-13.297, 5.312, 13.811], [-9.614, 5.351, 14.058], [-8.974, 2.804, 14.895], [-2.262, 6.069, 15.06], [-2.922, 1.986, 15.432], [-11.596, 3.821, 15.466], [-4.973, 0.799, 15.51], [-1.005, 3.424, 15.606], [-7.76, 0.26, 15.666], [-10.635, 0.692, 16.094], [-3.912, 3.996, 16.115], [-6.521, 2.933, 16.377], [-13.178, 5.912, 16.492], [-12.815, 1.974, 16.703], [-6.146, 5.23, 16.747], [-8.698, 2.009, 17.123], [-1.861, 5.091, 17.19], [-8.694, 4.515, 17.228], [-1.633, 1.324, 17.398], [-11.196, 5.155, 17.61], [-4.693, 2.09, 17.798], [-4.083, 6.1, 17.925], [-10.908, 2.813, 17.993], [-6.785, 0.757, 18.331], [-13.573, 3.744, 18.342], [-9.616, 0.341, 18.71], [-2.931, 3.462, 18.714], [-5.795, 3.989, 18.927], [-12.453, 0.624, 19.036], [-8.373, 2.824, 19.469], [-1.573, 5.9, 19.533], [-8.052, 5.175, 19.724], [-1.305, 1.971, 19.807], [-10.594, 4.492, 20.25], [-3.776, 1.306, 20.256], [-10.572, 1.982, 20.251], [-3.832, 5.17, 20.186], [-6.485, 2.017, 20.695], [-13.128, 5.144, 20.698], [-6.087, 6.005, 20.868], [-12.818, 2.783, 20.885], [-8.696, 0.757, 21.405], [-1.955, 3.827, 21.412], [-11.545, 0.33, 21.762], [-4.847, 3.49, 21.595], [-7.716, 3.908, 22.009], [-0.917, 0.689, 22.05], [-10.333, 2.831, 22.575], [-3.546, 5.939, 22.509], [-9.922, 5.176, 22.731], [-3.223, 1.982, 22.69], [-12.652, 4.492, 23.144], [-5.781, 1.342, 23.153], [-12.578, 2.005, 23.198], [-5.811, 5.135, 23.132], [-8.397, 2.017, 23.758], [-1.6, 5.141, 23.744], [-7.989, 6.009, 23.931], [-1.307, 2.789, 23.972], [-10.622, 0.69, 24.459], [-3.968, 3.75, 24.279], [-13.464, 0.341, 24.716], [-6.8, 3.503, 24.677]]}, "structure_relaxed_in_r2scan": {"lattice_angstrom": [[0.0, 6.324, 0.0], [-13.502, 0.0, 0.0], [-2.268, -3.07, 43.07]], "species": ["Pd", "Pd", "Pd", "Pd", "Si", "Si", "Pd", "Pd", "Si", "Si", "Si", "Si", "Pd", "Pd", "Pd", "Pd", "Pd", "Pd", "Pd", "Pd", "Pd", "Te", "Cd", "Cd", "Cd", "Te", "Te", "Cd", "Se", "Se", "Se", "Cd", "Cd", "Te", "Te", "Te", "Cd", "Cd", "Cd", "Se", "Cd", "Se", "Cd", "Se", "Cd", "Cd", "Te", "Cd", "Te", "Cd", "Te", "Se", "Cd", "Se", "Cd", "Se", "Cd", "Cd", "Te", "Cd", "Te", "Cd", "Te", "Se", "Cd", "Se", "Cd", "Se", "Cd", "Cd", "Te", "Cd", "Te", "Cd", "Te", "Se", "Cd", "Se", "Cd", "Se", "Cd", "Cd", "Cd", "Te", "Cd", "Te", "Te", "Cd", "Se", "Cd", "Se", "Cd", "Se", "Te", "Te", "Cd", "Te", "Cd", "Cd", "Pd", "Pd", "Si", "Pd", "Pd", "Pd", "Pd", "Pd", "Pd", "Pd", "Pd", "Si", "Si", "Si", "Si", "Pd", "Pd", "Si", "Si", "Pd", "Pd", "Pd", "Pd", "Pd", "Pd", "Pd", "Pd", "Pd", "Pd", "Si", "Si", "Pd", "Pd", "Si", "Si", "Si", "Si", "Pd", "Pd", "Pd", "Pd", "Pd", "Pd", "Pd", "Pd", "Pd", "Pd", "Si", "Si", "Pd", "Pd", "Si", "Si", "Si", "Si", "Pd", "Pd", "Pd", "Pd", "Pd", "Pd"], "cartesian_positions_angstrom": [[-0.493, 3.725, -18.066], [-7.318, 0.783, -18.015], [-3.106, 2.659, -17.681], [-9.908, 5.951, -17.609], [-2.822, 5.032, -17.409], [-9.491, 1.974, -17.313], [-12.121, 1.253, -16.934], [-5.242, 4.388, -16.883], [-5.336, 1.933, -16.81], [-12.076, 5.078, -16.759], [-7.917, 5.158, -16.545], [-1.055, 1.895, -16.578], [-0.754, 5.9, -16.314], [-7.48, 2.917, -16.003], [-3.353, 0.499, -15.856], [-10.19, 3.825, -15.753], [-6.312, 0.155, -15.431], [-13.029, 3.402, -15.369], [-2.322, 3.822, -15.286], [-9.044, 0.741, -15.186], [-4.85, 2.552, -14.562], [-11.238, 1.939, -14.008], [-4.437, 5.19, -13.932], [-8.425, 4.698, -13.814], [-0.611, 5.451, -13.701], [-2.46, 1.833, -13.489], [-7.135, 1.653, -13.394], [-11.238, 3.265, -11.506], [-4.516, 4.857, -11.2], [-0.016, 4.74, -11.206], [-8.972, 4.71, -11.205], [-2.32, 3.35, -11.082], [-6.679, 3.352, -11.028], [-11.259, 1.64, -9.138], [-2.217, 1.567, -8.936], [-6.744, 1.553, -8.911], [-13.452, 6.221, -8.989], [-9.04, 6.263, -9.004], [-4.474, 6.244, -8.92], [-9.027, 4.76, -6.76], [-11.246, 3.229, -6.8], [-4.494, 4.725, -6.717], [-6.777, 3.314, -6.72], [0.03, 4.746, -6.742], [-2.221, 3.297, -6.727], [-9.002, 6.213, -4.5], [-11.252, 1.58, -4.5], [-4.501, 6.213, -4.5], [-6.751, 1.58, -4.5], [0.0, 6.213, -4.5], [-2.25, 1.58, -4.5], [-9.002, 4.744, -2.25], [-11.252, 3.273, -2.25], [-4.501, 4.744, -2.25], [-6.751, 3.273, -2.25], [0.0, 4.744, -2.25], [-2.25, 3.273, -2.25], [-9.002, 6.213, 0.0], [-11.252, 1.58, 0.0], [-4.501, 6.213, 0.0], [-6.751, 1.58, 0.0], [0.0, 6.213, 0.0], [-2.25, 1.58, 0.0], [-9.002, 4.744, 2.25], [-11.252, 3.273, 2.25], [-4.501, 4.744, 2.25], [-6.751, 3.273, 2.25], [0.0, 4.744, 2.25], [-2.25, 3.273, 2.25], [-9.002, 6.213, 4.5], [-11.252, 1.58, 4.5], [-4.501, 6.213, 4.5], [-6.751, 1.58, 4.5], [0.0, 6.213, 4.5], [-2.25, 1.58, 4.5], [-8.994, 4.747, 6.749], [-11.248, 3.294, 6.732], [-4.523, 4.743, 6.739], [-6.762, 3.252, 6.773], [-0.001, 4.744, 6.732], [-2.261, 3.299, 6.732], [-4.53, 6.255, 8.957], [-13.491, 6.246, 8.962], [-2.258, 1.564, 8.943], [-8.999, 6.208, 9.002], [-11.235, 1.583, 8.956], [-6.78, 1.605, 9.061], [-11.174, 3.368, 11.098], [-4.542, 4.64, 11.12], [-2.241, 3.282, 11.164], [-13.46, 4.756, 11.161], [-6.9, 3.339, 11.294], [-9.028, 4.917, 11.344], [-1.314, 1.744, 13.35], [-11.111, 1.952, 13.592], [-4.402, 5.165, 13.679], [-6.757, 1.81, 13.754], [-13.321, 5.29, 13.819], [-9.596, 5.356, 14.08], [-9.006, 2.792, 14.898], [-2.253, 6.095, 15.06], [-2.957, 2.007, 15.406], [-11.598, 3.858, 15.496], [-4.993, 0.8, 15.516], [-1.028, 3.434, 15.608], [-7.79, 0.279, 15.721], [-10.665, 0.69, 16.102], [-3.929, 4.018, 16.105], [-6.538, 2.92, 16.412], [-13.209, 5.925, 16.509], [-12.85, 1.97, 16.755], [-6.161, 5.222, 16.776], [-8.713, 2.03, 17.148], [-1.894, 5.107, 17.202], [-8.714, 4.506, 17.247], [-1.692, 1.329, 17.39], [-11.198, 5.153, 17.619], [-4.696, 2.074, 17.805], [-4.12, 6.094, 17.968], [-10.932, 2.81, 18.003], [-6.801, 0.751, 18.344], [-13.615, 3.722, 18.332], [-9.608, 0.355, 18.698], [-2.952, 3.473, 18.715], [-5.776, 3.97, 18.936], [-12.401, 0.561, 19.063], [-8.364, 2.838, 19.478], [-1.555, 5.905, 19.516], [-8.018, 5.189, 19.7], [-1.298, 1.979, 19.798], [-10.575, 4.497, 20.245], [-3.688, 1.303, 20.296], [-10.569, 1.978, 20.254], [-3.81, 5.166, 20.212], [-6.484, 2.008, 20.707], [-13.129, 5.136, 20.703], [-6.054, 6.014, 20.872], [-12.795, 2.78, 20.863], [-8.702, 0.747, 21.385], [-1.972, 3.809, 21.399], [-11.527, 0.327, 21.79], [-4.847, 3.472, 21.604], [-7.69, 3.931, 22.015], [-0.889, 0.682, 22.042], [-10.321, 2.84, 22.567], [-3.548, 5.924, 22.532], [-9.883, 5.176, 22.71], [-3.194, 1.967, 22.704], [-12.681, 4.479, 23.108], [-5.762, 1.326, 23.184], [-12.571, 2.017, 23.192], [-5.791, 5.13, 23.139], [-8.36, 2.036, 23.712], [-1.581, 5.157, 23.729], [-7.971, 6.03, 23.93], [-1.282, 2.802, 23.973], [-10.601, 0.69, 24.469], [-3.97, 3.691, 24.284], [-13.421, 0.344, 24.696], [-6.78, 3.514, 24.675]]}}, {"contact_face": "(10-10)", "contact_strains_percent": [-2.3, -3.6], "area_angstrom2": 85.4, "formula": "Cd39Pd64Se18Si28Te21", "electron_barrier_eV": 0.13, "hole_barrier_eV": 0.96, "interface_energy_J_per_m2": 0.81, "k_mesh": [4, 2, 1], "largest_force_eV_per_angstrom": 0.049, "relaxation_settled": true, "thickest_mixed_layer_angstrom": 0.0, "contact_atoms": 92, "contact_atoms_over_3.6_angstrom_from_the_semiconductors": 64, "structure_from_the_learned_potential": {"lattice_angstrom": [[0.0, 6.324, 0.0], [-13.502, 0.0, 0.0], [-2.252, -0.006, 43.968]], "species": ["Pd", "Pd", "Pd", "Pd", "Pd", "Pd", "Pd", "Pd", "Si", "Si", "Pd", "Pd", "Si", "Si", "Pd", "Pd", "Pd", "Pd", "Pd", "Pd", "Te", "Te", "Cd", "Te", "Cd", "Cd", "Cd", "Cd", "Se", "Cd", "Se", "Se", "Te", "Te", "Te", "Cd", "Cd", "Cd", "Se", "Cd", "Se", "Cd", "Se", "Cd", "Cd", "Te", "Cd", "Te", "Cd", "Te", "Se", "Cd", "Se", "Cd", "Se", "Cd", "Cd", "Te", "Cd", "Te", "Cd", "Te", "Se", "Cd", "Se", "Cd", "Se", "Cd", "Cd", "Te", "Cd", "Te", "Cd", "Te", "Se", "Cd", "Se", "Cd", "Se", "Cd", "Cd", "Cd", "Cd", "Te", "Te", "Te", "Se", "Se", "Se", "Cd", "Cd", "Cd", "Cd", "Cd", "Te", "Cd", "Te", "Te", "Pd", "Pd", "Pd", "Pd", "Pd", "Pd", "Si", "Pd", "Pd", "Si", "Si", "Si", "Pd", "Pd", "Pd", "Pd", "Pd", "Pd", "Pd", "Pd", "Si", "Si", "Si", "Si", "Pd", "Pd", "Pd", "Pd", "Pd", "Pd", "Pd", "Pd", "Si", "Si", "Si", "Si", "Pd", "Pd", "Pd", "Pd", "Pd", "Pd", "Pd", "Pd", "Si", "Si", "Si", "Si", "Pd", "Pd", "Pd", "Pd", "Pd", "Pd", "Pd", "Pd", "Si", "Si", "Si", "Si", "Pd", "Pd", "Pd", "Pd", "Pd", "Pd", "Pd", "Pd", "Si", "Si", "Si", "Si"], "cartesian_positions_angstrom": [[-0.461, 3.754, -17.756], [-4.031, 3.754, -17.755], [-10.768, 3.786, -17.741], [-7.236, 3.786, -17.74], [-9.003, 2.015, -16.511], [-2.246, 1.998, -16.476], [-5.636, 2.002, -16.3], [-12.363, 2.003, -16.297], [-2.245, 4.491, -16.235], [-9.002, 4.444, -16.207], [-0.557, 6.13, -16.049], [-3.937, 6.131, -16.052], [-12.377, 4.483, -16.005], [-5.622, 4.488, -16.011], [-10.657, 6.138, -15.978], [-7.348, 6.14, -15.978], [-0.669, 3.622, -14.698], [-3.83, 3.626, -14.702], [-10.623, 3.656, -14.613], [-7.376, 3.658, -14.621], [-11.319, 1.3, -13.66], [-6.701, 1.303, -13.655], [-9.005, 5.806, -13.57], [-2.26, 1.691, -13.527], [-0.184, 5.964, -13.332], [-4.335, 5.963, -13.337], [-6.801, 3.298, -11.481], [-11.217, 3.304, -11.495], [-9.008, 4.75, -11.147], [-2.259, 3.287, -11.13], [-13.493, 4.686, -11.065], [-4.525, 4.688, -11.066], [-6.764, 1.639, -9.133], [-11.242, 1.642, -9.143], [-2.251, 1.521, -8.964], [-9.004, 6.278, -8.907], [-4.566, 6.254, -8.87], [-13.434, 6.254, -8.87], [-9.009, 4.733, -6.739], [-11.241, 3.217, -6.793], [-4.526, 4.707, -6.712], [-6.776, 3.222, -6.789], [0.013, 4.707, -6.713], [-2.257, 3.262, -6.748], [-9.002, 6.213, -4.5], [-11.252, 1.58, -4.5], [-4.501, 6.213, -4.5], [-6.751, 1.58, -4.5], [0.0, 6.213, -4.5], [-2.25, 1.58, -4.5], [-9.002, 4.744, -2.25], [-11.252, 3.273, -2.25], [-4.501, 4.744, -2.25], [-6.751, 3.273, -2.25], [0.0, 4.744, -2.25], [-2.25, 3.273, -2.25], [-9.002, 6.213, 0.0], [-11.252, 1.58, 0.0], [-4.501, 6.213, 0.0], [-6.751, 1.58, 0.0], [0.0, 6.213, 0.0], [-2.25, 1.58, 0.0], [-9.002, 4.744, 2.25], [-11.252, 3.273, 2.25], [-4.501, 4.744, 2.25], [-6.751, 3.273, 2.25], [0.0, 4.744, 2.25], [-2.25, 3.273, 2.25], [-9.002, 6.213, 4.5], [-11.252, 1.58, 4.5], [-4.501, 6.213, 4.5], [-6.751, 1.58, 4.5], [0.0, 6.213, 4.5], [-2.25, 1.58, 4.5], [-8.987, 4.703, 6.71], [-11.254, 3.254, 6.756], [-4.503, 4.728, 6.735], [-6.736, 3.218, 6.793], [-0.019, 4.704, 6.71], [-2.268, 3.218, 6.794], [-0.055, 6.252, 8.866], [-8.938, 6.251, 8.865], [-4.496, 6.269, 8.903], [-11.248, 1.526, 8.981], [-2.259, 1.63, 9.133], [-6.736, 1.63, 9.132], [-0.02, 4.675, 11.056], [-8.984, 4.681, 11.06], [-4.501, 4.741, 11.142], [-11.25, 3.284, 11.163], [-2.295, 3.292, 11.479], [-6.711, 3.294, 11.475], [-9.151, 5.958, 13.33], [-13.336, 5.952, 13.324], [-11.25, 1.665, 13.542], [-4.498, 5.803, 13.562], [-2.194, 1.297, 13.644], [-6.796, 1.3, 13.641], [-6.12, 3.656, 14.61], [-2.879, 3.652, 14.613], [-9.674, 3.625, 14.69], [-12.832, 3.621, 14.69], [-2.846, 6.138, 15.97], [-6.154, 6.139, 15.971], [-7.878, 4.483, 16.0], [-9.563, 6.128, 16.043], [-12.943, 6.127, 16.041], [-1.123, 4.481, 16.003], [-11.252, 4.488, 16.229], [-4.5, 4.443, 16.202], [-7.866, 2.002, 16.289], [-1.136, 2.0, 16.292], [-11.252, 1.996, 16.469], [-4.501, 2.012, 16.506], [-6.266, 3.782, 17.734], [-2.736, 3.782, 17.735], [-9.469, 3.752, 17.75], [-13.034, 3.75, 17.751], [-6.221, 1.389, 18.064], [-9.518, 1.368, 18.045], [-12.984, 1.367, 18.045], [-2.78, 1.389, 18.065], [-7.852, 5.942, 18.37], [-11.254, 5.858, 18.379], [-1.15, 5.941, 18.37], [-4.502, 5.898, 18.358], [-7.857, 2.718, 19.76], [-11.251, 2.732, 19.681], [-1.146, 2.716, 19.76], [-4.502, 2.758, 19.691], [-6.191, 4.573, 20.048], [-9.547, 4.563, 20.039], [-12.95, 4.563, 20.039], [-2.806, 4.573, 20.048], [-6.166, 0.586, 20.401], [-9.561, 0.584, 20.378], [-12.944, 0.584, 20.379], [-2.84, 0.586, 20.401], [-7.878, 5.274, 21.984], [-11.252, 5.275, 21.949], [-1.126, 5.273, 21.982], [-4.502, 5.275, 21.997], [-7.877, 1.389, 21.986], [-11.251, 1.385, 21.952], [-1.125, 1.39, 21.984], [-4.502, 1.386, 22.002], [-6.168, 3.078, 21.992], [-9.587, 3.078, 21.974], [-12.916, 3.078, 21.973], [-2.836, 3.078, 21.99], [-6.183, 0.583, 23.583], [-9.598, 0.584, 23.562], [-12.906, 0.584, 23.559], [-2.818, 0.583, 23.58], [-6.2, 4.561, 23.926], [-9.554, 4.57, 23.916], [-12.939, 4.571, 23.915], [-2.792, 4.561, 23.924], [-7.896, 2.707, 24.208], [-11.251, 2.76, 24.274], [-1.103, 2.708, 24.204], [-4.498, 2.737, 24.281], [-7.901, 5.94, 25.588], [-11.254, 5.892, 25.607], [-1.102, 5.942, 25.585], [-4.499, 5.85, 25.581], [-6.23, 1.364, 25.918], [-9.534, 1.386, 25.899], [-12.97, 1.387, 25.896], [-2.768, 1.365, 25.917]]}, "structure_relaxed_in_r2scan": {"lattice_angstrom": [[0.0, 6.324, 0.0], [-13.502, 0.0, 0.0], [-2.253, -0.063, 43.971]], "species": ["Pd", "Pd", "Pd", "Pd", "Pd", "Pd", "Pd", "Pd", "Si", "Si", "Pd", "Pd", "Si", "Si", "Pd", "Pd", "Pd", "Pd", "Pd", "Pd", "Te", "Te", "Cd", "Te", "Cd", "Cd", "Cd", "Cd", "Se", "Cd", "Se", "Se", "Te", "Te", "Te", "Cd", "Cd", "Cd", "Se", "Cd", "Se", "Cd", "Se", "Cd", "Cd", "Te", "Cd", "Te", "Cd", "Te", "Se", "Cd", "Se", "Cd", "Se", "Cd", "Cd", "Te", "Cd", "Te", "Cd", "Te", "Se", "Cd", "Se", "Cd", "Se", "Cd", "Cd", "Te", "Cd", "Te", "Cd", "Te", "Se", "Cd", "Se", "Cd", "Se", "Cd", "Cd", "Cd", "Cd", "Te", "Te", "Te", "Se", "Se", "Se", "Cd", "Cd", "Cd", "Cd", "Cd", "Te", "Cd", "Te", "Te", "Pd", "Pd", "Pd", "Pd", "Pd", "Pd", "Si", "Pd", "Pd", "Si", "Si", "Si", "Pd", "Pd", "Pd", "Pd", "Pd", "Pd", "Pd", "Pd", "Si", "Si", "Si", "Si", "Pd", "Pd", "Pd", "Pd", "Pd", "Pd", "Pd", "Pd", "Si", "Si", "Si", "Si", "Pd", "Pd", "Pd", "Pd", "Pd", "Pd", "Pd", "Pd", "Si", "Si", "Si", "Si", "Pd", "Pd", "Pd", "Pd", "Pd", "Pd", "Pd", "Pd", "Si", "Si", "Si", "Si", "Pd", "Pd", "Pd", "Pd", "Pd", "Pd", "Pd", "Pd", "Si", "Si", "Si", "Si"], "cartesian_positions_angstrom": [[-0.489, 3.754, -17.761], [-4.005, 3.754, -17.761], [-10.729, 3.806, -17.752], [-7.27, 3.806, -17.752], [-8.999, 2.004, -16.491], [-2.247, 1.982, -16.447], [-5.637, 2.001, -16.324], [-12.36, 2.001, -16.323], [-2.247, 4.494, -16.226], [-8.999, 4.456, -16.204], [-0.549, 6.136, -16.046], [-3.945, 6.137, -16.046], [-12.388, 4.477, -16.055], [-5.61, 4.478, -16.057], [-10.667, 6.143, -15.936], [-7.331, 6.144, -15.936], [-0.66, 3.608, -14.699], [-3.836, 3.611, -14.7], [-10.661, 3.639, -14.618], [-7.337, 3.641, -14.62], [-11.341, 1.287, -13.643], [-6.672, 1.289, -13.638], [-9.003, 5.774, -13.601], [-2.254, 1.674, -13.492], [-0.196, 5.927, -13.318], [-4.318, 5.928, -13.32], [-6.808, 3.328, -11.535], [-11.201, 3.332, -11.546], [-9.004, 4.779, -11.135], [-2.256, 3.251, -11.124], [-13.492, 4.662, -11.02], [-4.52, 4.664, -11.021], [-6.768, 1.654, -9.144], [-11.24, 1.656, -9.151], [-2.252, 1.504, -8.93], [-9.005, 6.291, -8.904], [-4.58, 6.25, -8.864], [-13.425, 6.251, -8.866], [-9.005, 4.738, -6.734], [-11.235, 3.226, -6.807], [-4.527, 4.708, -6.697], [-6.775, 3.229, -6.804], [0.022, 4.708, -6.698], [-2.253, 3.282, -6.752], [-9.002, 6.213, -4.5], [-11.252, 1.58, -4.5], [-4.501, 6.213, -4.5], [-6.751, 1.58, -4.5], [0.0, 6.213, -4.5], [-2.25, 1.58, -4.5], [-9.002, 4.744, -2.25], [-11.252, 3.273, -2.25], [-4.501, 4.744, -2.25], [-6.751, 3.273, -2.25], [0.0, 4.744, -2.25], [-2.25, 3.273, -2.25], [-9.002, 6.213, 0.0], [-11.252, 1.58, 0.0], [-4.501, 6.213, 0.0], [-6.751, 1.58, 0.0], [0.0, 6.213, 0.0], [-2.25, 1.58, 0.0], [-9.002, 4.744, 2.25], [-11.252, 3.273, 2.25], [-4.501, 4.744, 2.25], [-6.751, 3.273, 2.25], [0.0, 4.744, 2.25], [-2.25, 3.273, 2.25], [-9.002, 6.213, 4.5], [-11.252, 1.58, 4.5], [-4.501, 6.213, 4.5], [-6.751, 1.58, 4.5], [0.0, 6.213, 4.5], [-2.25, 1.58, 4.5], [-8.98, 4.704, 6.695], [-11.252, 3.275, 6.757], [-4.5, 4.732, 6.731], [-6.732, 3.226, 6.806], [-0.022, 4.704, 6.696], [-2.27, 3.225, 6.806], [-0.071, 6.244, 8.864], [-8.926, 6.244, 8.863], [-4.498, 6.281, 8.901], [-11.25, 1.503, 8.94], [-2.263, 1.643, 9.143], [-6.735, 1.643, 9.141], [-0.015, 4.647, 11.014], [-8.984, 4.649, 11.014], [-4.5, 4.765, 11.129], [-11.25, 3.24, 11.146], [-2.304, 3.314, 11.532], [-6.696, 3.315, 11.529], [-9.172, 5.907, 13.315], [-13.322, 5.904, 13.314], [-11.249, 1.64, 13.504], [-4.498, 5.755, 13.596], [-2.167, 1.271, 13.631], [-6.826, 1.272, 13.628], [-6.162, 3.621, 14.615], [-2.838, 3.62, 14.615], [-9.665, 3.59, 14.691], [-12.839, 3.587, 14.692], [-2.832, 6.119, 15.929], [-6.168, 6.12, 15.929], [-7.89, 4.454, 16.053], [-9.557, 6.112, 16.037], [-12.946, 6.112, 16.037], [-1.11, 4.453, 16.054], [-11.252, 4.467, 16.222], [-4.501, 4.431, 16.2], [-7.863, 1.977, 16.312], [-1.138, 1.976, 16.313], [-11.251, 1.957, 16.441], [-4.501, 1.977, 16.484], [-6.229, 3.772, 17.748], [-2.773, 3.772, 17.748], [-9.494, 3.722, 17.757], [-13.008, 3.721, 17.757], [-6.221, 1.384, 18.076], [-9.526, 1.346, 18.061], [-12.976, 1.345, 18.06], [-2.78, 1.383, 18.076], [-7.85, 5.926, 18.349], [-11.251, 5.862, 18.374], [-1.151, 5.924, 18.35], [-4.5, 5.944, 18.316], [-7.858, 2.771, 19.781], [-11.251, 2.735, 19.706], [-1.143, 2.772, 19.781], [-4.501, 2.778, 19.724], [-6.184, 4.596, 20.042], [-9.578, 4.584, 20.028], [-12.924, 4.584, 20.028], [-2.818, 4.596, 20.041], [-6.182, 0.602, 20.408], [-9.553, 0.594, 20.396], [-12.949, 0.594, 20.396], [-2.819, 0.602, 20.408], [-7.876, 5.299, 21.982], [-11.252, 5.31, 21.969], [-1.125, 5.299, 21.98], [-4.501, 5.31, 21.97], [-7.876, 1.429, 21.985], [-11.251, 1.416, 21.967], [-1.125, 1.429, 21.984], [-4.5, 1.416, 21.99], [-6.162, 3.114, 21.993], [-9.591, 3.114, 21.97], [-12.912, 3.114, 21.969], [-2.839, 3.114, 21.992], [-6.19, 0.584, 23.568], [-9.577, 0.592, 23.555], [-12.926, 0.592, 23.554], [-2.81, 0.584, 23.567], [-6.174, 4.574, 23.939], [-9.57, 4.586, 23.925], [-12.933, 4.586, 23.924], [-2.826, 4.574, 23.939], [-7.894, 2.759, 24.179], [-11.252, 2.772, 24.235], [-1.106, 2.759, 24.178], [-4.5, 2.734, 24.25], [-7.902, 5.897, 25.605], [-11.252, 5.914, 25.644], [-1.099, 5.897, 25.604], [-4.5, 5.832, 25.589], [-6.223, 1.318, 25.903], [-9.532, 1.357, 25.885], [-12.971, 1.357, 25.884], [-2.778, 1.318, 25.903]]}}], "notes_on_the_results": {"notes": ["at electron barriers under 0.14 eV the Fermi level is inside r²SCAN's own conduction band, whose electrons may hold the barrier up", "the search could add or remove atoms at the chemical potentials given, as if from a reservoir, and the interface energy includes what that gained; had the two crystals been their only source, with pure elements left over or the alloy's proportions shifted, the same cells would give 1.22 J/m², or less if those elements reacted in turn"]}, "run_times": ["structure search with the learned potential PET-MAD, 5 runs (158 to 219 atoms): 593 to 1,303 s each on 16 vCPUs (AMD EPYC, Intel Xeon).", "r²SCAN relaxation in our DFT code (219 atoms): 393 s on 60 vCPUs (Intel Xeon).", "r²SCAN single point in our DFT code (219 atoms): 938 s on 60 vCPUs (Intel Xeon).", "r²SCAN relaxation in our DFT code, 3 runs (158 to 170 atoms): 400 to 432 s each on 16 vCPUs (AMD EPYC, Intel Xeon).", "r²SCAN single point in our DFT code, 3 runs (158 to 170 atoms): 194 to 199 s each on 60 vCPUs (AMD EPYC)."]}